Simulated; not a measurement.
{"formula": "Na4La3BiS8", "space_group": "R-3m", "property": "refractive index and optical absorption", "method": {"name": "r²SCAN with spin–orbit coupling, by independent particles, with the shift that would give HSE06's gap without the coupling, and without excitons, local fields or phonons", "program": "dft", "known_error": "In our tests it missed 15 measured gaps of compounds of Tl, Pb or Bi by 0.4 eV on average, mostly too low, and eight refractive indices were 4% too high."}, "notes": ["Each transition is smeared by 0.1 eV, which limits how well an onset is placed.", "r²SCAN misplaces the f levels of La, so the transitions from or to them are unreliable.", "The remaining notes are on the crystal's structure and ground state.", "Without spin–orbit coupling, the gap in r²SCAN+rVV10 of a compound of Pb, Bi or Po can be far wider than the real one, as it is in PbTe and Bi₂Te₃.", "With spin–orbit coupling a gap in r²SCAN+rVV10 is usually too narrow, so it needn't be nearer the real one than the gap without."], "structure": {"cell": {"a": 8.325, "c": 19.748}, "sites": [["Na", "3a", 0, 0, 0], ["Na", "9e", 0.5, 0, 0], ["La", "9d", 0.5, 0, 0.5], ["Bi", "3b", 0, 0, 0.5], ["S", "6c", 0, 0, 0.2465], ["S", "18h", 0.1643, 0.8357, 0.5799]], "relaxed_in": "r²SCAN+rVV10", "starting_structure": "a calculated one from the Alexandria database"}, "values": {"refractive_index_at_long_wavelengths": 2.41, "electronic_permittivity": 5.79, "refractive_index_at_589_nm": 2.6, "refractive_index_at_589_nm_by_polarisation": {"across c": 2.67, "along c": 2.46}, "birefringence_at_long_wavelengths": 0.157, "birefringence_at_589_nm": 0.21, "abbe_number": 8.0, "onset_of_direct_absorption_at_1_per_μm_eV": 3.09, "onset_above_band_gap_eV": 0.29, "onset_of_direct_absorption_at_10_per_μm_eV": 3.09, "direct_absorption_at_589_nm_per_μm": 0, "efficiency_of_an_ideal_solar_cell_0.5_μm_thick_by_direct_absorption_percent": 3.2}, "ground_state": {"method": "r²SCAN+rVV10", "program": "dft", "energy_above_hull_meV_per_atom": 1, "magnetic_order": "none"}, "notes_on_the_results": {"notes": ["Every transition is moved up by 0.42 eV, which without the coupling would make the least direct gap 3.56 eV, as in HSE06. The coupling narrows r²SCAN's least direct gap by 0.47 eV, to 2.67 eV, which the shift makes 3.09 eV. It narrows r²SCAN's band gap by 0.38 eV, and the same change turns the 3.18 eV in HSE06 into 2.80 eV. The calculated cell is nearly 4 copies of a smaller one, whose bands it folds together, so the least direct gap here may be an indirect gap of that smaller cell.", "All polarisations reach 1 per μm together, at 3.09 eV.", "Up to 10 eV, the mean ε₂, smoothed by 0.1 eV, has peaks of 4.5 at 3.2 eV, 7.8 at 5.2 eV and 7.3 at 7.5 eV.", "Sunlight (AM1.5G) offers 3.1 mA/cm² above the band gap of 2.80 eV, of which a film 500 nm thick on a mirror, with no reflection at its front, absorbs 1.4 by direct transitions. With only the radiative loss of a perfect absorber with that gap, a film's efficiency would be 3.2%.", "Without the coupling, by the same functional and shift, absorption would reach 1 per μm at 3.57 eV, which is 0.39 eV above its band gap of 3.18 eV; the spread between polarisations would be 0.12 eV; the index at 589 nm would be 2.53; the Abbe number would be 11.6; a film's efficiency would be 0.8%."]}, "run_times": {"this_property": ["r²SCAN single point, 2 runs (16 atoms): 11 s (3×3×3 k-mesh) and 19 s (98 k-points) on 4 vCPUs (Intel Xeon).", "r²SCAN single point with band energies, 2 runs (16 atoms, 3×3×3 k-mesh): 10 s (bands at 36 k-points) and 11 s (bands at 37 k-points) on 16 vCPUs (Intel Xeon).", "r²SCAN single point with band energies (16 atoms, 3×3×3 k-mesh, bands at 8 k-points): 16 s on 4 vCPUs (Intel Xeon).", "HSE06 single point with band energies (16 atoms, 3×3×3 k-mesh, bands at 3 k-points): 29 s on 16 vCPUs (Intel Xeon).", "r²SCAN+SOC single point with band energies (16 atoms, 3×3×3 k-mesh, with a search for the band edges over many further k-points): 7 s on 16 vCPUs (AMD EPYC).", "r²SCAN+SOC single point with independent-particle optics (16 atoms, 3×3×3 k-mesh, 12×12×12 k-mesh for the optics, 350 bands): 9.9 min on 16 vCPUs (Intel Xeon).", "r²SCAN single point with independent-particle optics (16 atoms, 3×3×3 k-mesh, 12×12×12 k-mesh for the optics, 175 bands): 50 s on 16 vCPUs (AMD EPYC).", "r²SCAN single point with independent-particle optics (16 atoms, 50 k-points, 175 bands, k·p interpolation between the k-points): 2.5 min on 4 vCPUs (Intel Xeon).", "Together these used 3.3 vCPU-hours."]}}